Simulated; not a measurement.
{"formula": "CsOH", "space_group": "Pnma", "property": "point defect", "of": {"defect": "C on O's site"}, "method": {"name": "HSE06 supercell at one k-point, with the atoms held where r²SCAN left them after a search in PBEsol, and corrected for its size", "program": "VASP 6.6.1, with our DFT code for the band gap and the permittivities, and pydefect 0.10.1 for the correction"}, "notes": ["Charges from +4 to −2 were calculated, in a supercell of 60 atoms whose images lie 9.8 Å apart. There, at one mean-value k-point, away from Γ, VASP relaxed 22 defect structures with PBEsol, and then, with r²SCAN, the best at each charge that the defect held. A relaxation stops, often at its first step in the second functional, once it is predicted to gain under 4 meV more in the first or 8 meV in the second, and that gain is counted. One that runs out of steps may have up to 50 meV left. The size correction (after Kumagai and Oba) uses a static permittivity of 10.5 to 12.3 by axis.", "The remaining notes are on the crystal's structure and ground state.", "The gap in r²SCAN is typically 20 to 30% too narrow, by our tests."], "caution": "Some of these results are doubtful; see the notes after them.", "values": {"host_band_gap_eV": 5.43, "stable_charges": [4, 2, 1, 0, -1], "further_charges_may_be_stable": true, "transition_levels": [{"charges": "+4/+2", "above_valence_band_eV": 2.01, "below_conduction_band_eV": 3.41}, {"charges": "+2/+1", "above_valence_band_eV": 3.31, "below_conduction_band_eV": 2.11}, {"charges": "+1/0", "above_valence_band_eV": 3.71, "below_conduction_band_eV": 1.72}, {"charges": "0/-1", "above_valence_band_eV": 4.19, "below_conduction_band_eV": 1.24}]}, "structure": {"cell": {"a": 4.502, "b": 4.332, "c": 11.414}, "sites": [["Cs", "4c", 0.2466, 0.25, 0.1117], ["O", "4c", 0.222, 0.25, 0.844], ["H", "4c", 0.377, 0.25, 0.7849]], "relaxed_in": "r²SCAN", "starting_structure": "a calculated one from the Materials Cloud three-dimensional crystals database, as copied in the data set Massive Atomic Diversity"}, "ground_state": {"method": "r²SCAN", "program": "our DFT code", "energy_above_hull_meV_per_atom": 0, "magnetic_order": "none"}, "notes_on_the_results": {"notes": ["VASP then ran HSE06 on seven of the defect's structures and on the perfect cell, with the atoms held. Those are the states that were stable in r²SCAN or might become so, and the hybrid hasn't tested any other charge. The valence-band top is the perfect cell's highest level, moved by r²SCAN's step from its k-point to the true top, and the gap of 5.4 eV is HSE06's by our DFT code.", "As the Fermi level rises through the gap, the defect's charge goes from +4 to +2, then +1, then 0, then −1. (+4/+2) lies 2.01 eV above the valence-band top and 3.41 eV below the conduction-band bottom. It takes more than one electron at once (negative U), and there the charge +3 lies 0.52 eV higher. (+2/+1) lies 3.31 eV above the valence-band top and 2.11 eV below the conduction-band bottom. (+1/0) lies 3.71 eV above the valence-band top and 1.72 eV below the conduction-band bottom. (0/−1) lies 4.19 eV above the valence-band top and 1.24 eV below the conduction-band bottom.", "Counting from the valence-band top, the study from r²SCAN's energies, in the same gap, has (+4/+2) at 1.94 eV; (+2/+1) at 3.19 eV; (+1/0) at 3.62 eV; (0/−1) at 4.20 eV.", "At a charge of −1, with one unpaired electron and 84% of the atoms' spin on one C, it has 1 H at 1.13 Å, where O had 1 H at 0.97 Å. At a charge of 0, with two unpaired electrons and 86% of the atoms' spin on one C, it has 1 H at 1.12 Å, where O had 1 H at 0.97 Å. At a charge of +1, with one unpaired electron and 85% of the atoms' spin on one C and one O, it has 1 H at 1.17 Å and 1 O at 1.32 Å, where O had 1 H at 0.97 Å, and lies 2.5 Å off the site, and one H atom has moved 2.0 Å away from the defect's site. At a charge of +2, it has 1 H at 1.18 Å and 1 O at 1.25 Å, where O had 1 H at 0.97 Å, and lies 2.3 Å off the site, and one H atom has moved 2.2 Å away from the defect's site. At a charge of +4, it has 1 O at 1.16 Å, where O had 1 H at 0.97 Å (of which 1 H is now 2.54 Å away), and lies 0.3 Å off the site, and one H atom has moved 2.9 Å off its site.", "At a charge of +4, HSE06 leaves a force of 0.8 eV/Å, net of any in the perfect cell, on an atom, so that state might gain up to some tenths of an eV by relaxing.", "No charge more positive than +4 was calculated, though it may reach one, so a level may be missing. Each charge's spin was chosen at a k-point that splits degenerate levels, and in PBEsol unless another came close there, so a higher one may be the true one. At a charge of +1 and +2 it has moved so far that it is really an interstitial beside a vacancy. Only the nearest neighbours are listed, so longer bonds may be left out.", "HSE06 often makes so wide a gap too narrow, by a few tenths of an eV or, in the widest, by over 2 eV, so levels may lie further from one edge or both than is given, and one just inside the true gap may be missed."], "on_the_method": {"known_error": "Only two deep acceptors' levels were checked, which were 0.06 and 0.13 eV deeper than measured."}}, "run_times": {"this_property": ["Our DFT code, r²SCAN single point (12 atoms, 48 k-points): 8 s on 4 vCPUs (Intel Xeon).", "Our DFT code, HSE06 single point with band energies (12 atoms, 24 k-points, bands at 1 k-point): 27 s on 16 vCPUs (AMD EPYC).", "Our DFT code, r²SCAN single point with band energies (12 atoms, 96 k-points, bands at 4 k-points): 14 s on 4 vCPUs (Intel Xeon).", "Our DFT code, r²SCAN DFPT Γ-point phonons, permittivity and Born charges with their ground state (12 atoms, 48 k-points, further k-points of its own for the field's response): 19 s on 16 vCPUs (AMD EPYC).", "pydefect, finite-size charge corrections, 32 runs: 2 to 3 s each on 4 vCPUs, summing to 77 s.", "Its runs, timed or not, include those on the perfect crystal, and the semilocal search for the defect's structures."]}}